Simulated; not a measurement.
{"material": "amorphous GeO₂", "defect": "Si in place of Ge", "method": "These results are calculated by density functional theory, in the hybrid HSE06 unless a key names another functional. The film is modelled by 6 periodic cells, with no surface, which were chosen from 11 for a low energy and a wide gap. First the learned potential PET-MAD-S 1.6 quenched them from the melt at about 60 K/ps, with springs to keep hot anions from pairing. r²SCAN then aged each by keeping whichever of over 100 local disturbances lowered it, and r²SCAN+rVV10 relaxed it to zero stress. Plain r²SCAN then relaxed its atoms once more. Each site is a random Ge atom of a cell. The film only relaxes about the defect, and isn't melted or annealed with it, so an impurity that was there during growth may be bonded otherwise. Our plane-wave PAW DFT code relaxed each charge at fixed volume and spin, first in r²SCAN (500 eV) from distorted starts and from the neighbouring charges' structures, and then in HSE06 (450 eV) from the best of those, at the k-point (¼, ¼, ¼), with Γ too for the band edges. Spin–orbit coupling and zero-point motion are left out. Charged cells have Kumagai and Oba's correction, and vertical levels that of Gake et al., both in our own code, with the film's dielectric constants from perturbation theory in r²SCAN, at Γ in one to three of its cells.", "known_error": "In our tests, mostly on vacancies, H and main-group guests in oxides and nitrides, a site's thermodynamic level in HSE06 moved by 0.05 eV in VASP at the same structures (root mean square), by 0.2 in a cell four times as large, and by 0.2 with 60% more starts, which moved a mean of six sites by 0.1. Most hardly moved, and a few by 1 eV or more. Those starts moved HSE06's vertical levels by 0.4 eV, and formation energies in both HSE06 and r²SCAN by 0.2, apart from two sites in Si₃N₄. Where we compared them, HSE06's gaps of such cells lay from about 1.5 eV under measured ones (SiO₂ and AlN) to about 1 over (Nb₂O₅), so whether a level near an edge is in a real film's gap isn't settled.", "check_against_measurements": "In HSE06, eleven vertical levels in amorphous oxides were 0.9 eV from measured absorption, photoemission and detrapping energies (root mean square), which misses our bar of 0.6, though an absorption also has the attraction that these leave out. The error in a change was 1.2 eV, against 2.1 for predicting none. HSE06's thermodynamic levels in two silicate glasses failed against redox potentials in melts: under 80% of pairs were in order, and changes were worse than predicting none. A melt compensates each charge and these cells don't, and the errors follow the defect's charge, by about 1 eV for each unit.", "definitions": "A level is the Fermi level at which two relaxed charges are equal in energy, whatever barrier lies between them. A vertical level keeps the atoms of its first charge, and has no attraction between electron and hole. Each method's edges are its own highest filled and lowest empty levels of the same cell with nothing added. They can be tail states, and they and the film's own traps can lie on the miscoordinated atoms that a fast quench leaves. U is the level at which a charge gains an electron less that at which it loses one. It is given only at sites where every carrier is on or beside the defect, and the spin on the Si changes in both steps with no bond between anions made or broken, so its mean needn't be the difference of the mean levels. A carrier counts as spread if under about half of it lies in a sphere of 15 atoms' volume. So small a cell can't hold a shallow, hydrogen-like state. A state with no unpaired electron is spin-restricted. Each method has its own state of each charge, which is the lowest that it found, except that one with a spread carrier has to be 0.7 eV lower to count, and one with a carrier trapped elsewhere 0.5 eV. Charges that weren't tried can be lower, as the film itself can trap further carriers. A bond is any contact within 0.45 Å of the covalent radii's sum that no third atom bridges at over 80°. Formation energies have the Fermi level at the method's own valence edge, and exchange atoms with Si and Ge. They leave out what the glass itself gained, where undoing the defect shows a gain. If the Si held all the change, its formal valence would be the charge plus 4. An atom's spin or share is that in its Voronoi cell.", "charges_tried": ["+1", "0", "−1", "−2"], "site": "3 of 6", "place_angstrom": [9.36, 3.16, 10.89], "bonds_of_the_Ge_that_was_there_in_r2scan": "O at 1.73, O at 1.75, O at 1.75, O at 1.77 Å", "the_host_cells_atoms_by_number_of_bonds_in_r2scan": {"Ge": {"4": 36}, "O": {"2": 72}}, "structure_before_relaxing_made_from_the_r2scan_host": {"lattice_angstrom": [[11.871, 0.337, -0.143], [0.337, 11.503, -0.163], [-0.143, -0.163, 11.832]], "positions_angstrom": {"Ge1": [6.49, 5.72, 2.57], "Ge2": [10.63, 5.95, 10.09], "Ge3": [8.64, 4.11, 6.23], "Ge4": [8.66, 0.97, 2.35], "Ge5": [1.53, 6.76, 9.7], "Ge6": [4.38, 7.47, 6.93], "Ge7": [0.75, 2.35, 8.6], "Ge8": [7.07, 1.89, 9.2], "Ge9": [2.0, 2.02, 1.75], "Ge10": [11.28, 3.76, 1.53], "Ge11": [10.43, 9.79, 6.23], "Ge12": [10.94, 9.11, 3.03], "Ge13": [4.74, 0.14, 9.96], "Ge14": [5.95, 2.52, 6.36], "Ge15": [2.96, 2.74, 10.77], "Ge16": [10.2, 1.43, 7.1], "Ge17": [7.87, 9.61, 2.32], "Ge18": [10.35, 2.69, 4.35], "Ge19": [2.46, -0.08, 8.07], "Ge20": [8.98, 5.79, 0.71], "Ge21": [9.09, 7.11, 7.65], "Ge22": [11.99, 11.28, 1.02], "Ge23": [6.32, 7.17, 9.45], "Ge24": [1.17, 9.81, 10.39], "Ge25": [5.7, 9.36, 11.66], "Ge26": [5.48, 4.32, 10.56], "Ge27": [6.53, 2.87, 1.51], "Ge28": [1.08, 4.96, 7.02], "Ge29": [4.41, 2.28, 3.77], "Ge30": [5.75, 7.99, 4.33], "Ge31": [1.73, 9.08, 6.42], "Ge32": [0.99, 6.77, 4.46], "Ge33": [3.48, 6.62, 2.73], "Ge34": [3.84, 4.47, 5.81], "Ge35": [3.2, 8.12, 0.17], "O36": [11.49, 7.48, 3.33], "O37": [11.06, 1.67, 5.58], "O38": [2.1, 1.61, 7.77], "O39": [6.76, 9.13, 3.55], "O40": [5.52, 8.43, 6.01], "O41": [2.46, 7.19, 1.43], "O42": [9.08, 2.77, 7.31], "O43": [4.82, 8.44, 0.72], "O44": [2.28, 10.72, 6.39], "O45": [10.09, 0.27, 1.73], "O46": [4.38, 3.99, 4.21], "O47": [9.88, 4.24, 5.01], "O48": [7.93, 7.46, 8.9], "O49": [0.08, 3.75, 7.76], "O50": [7.67, 6.58, 1.54], "O51": [3.05, 7.05, 10.5], "O52": [8.33, 4.36, -0.11], "O53": [6.54, 6.42, 4.16], "O54": [0.44, 5.8, 10.69], "O55": [4.79, 3.66, 7.03], "O56": [0.74, 8.33, 9.57], "O57": [7.11, 3.57, 5.57], "O58": [8.68, 1.9, 9.9], "O59": [10.59, 2.71, 0.29], "O60": [4.82, 10.84, 11.33], "O61": [4.43, 10.92, 8.32], "O62": [7.86, 1.84, 1.06], "O63": [2.23, 5.81, 3.68], "O64": [4.19, 7.98, 3.56], "O65": [1.06, 0.57, 1.58], "O66": [0.29, 6.03, 5.89], "O67": [5.19, 6.67, 8.23], "O68": [9.32, 8.48, 6.59], "O69": [6.66, 1.46, 7.54], "O70": [6.44, 0.49, 10.02], "O71": [2.78, 1.84, 3.31], "O72": [0.3, 9.51, 2.17], "O73": [10.33, 5.21, 1.71], "O74": [7.35, 9.62, 0.65], "O75": [1.84, 11.0, 9.33], "O76": [2.95, 8.32, 7.47], "O77": [11.46, 2.91, 3.05], "O78": [10.56, 6.72, 8.52], "O79": [6.13, 5.95, 10.69], "O80": [3.72, 4.3, 10.41], "O81": [9.85, 11.31, 6.92], "O82": [3.98, 1.7, 9.82], "O83": [1.92, 5.91, 8.23], "O84": [11.67, 10.81, 11.13], "O85": [1.7, 8.34, 4.85], "O86": [10.59, 10.02, 4.5], "O87": [3.21, 2.17, 0.51], "O88": [3.9, 6.21, 5.83], "O89": [6.46, 3.53, 9.34], "O90": [1.13, 3.53, 1.41], "O91": [9.57, 6.65, 11.31], "O92": [7.99, 11.25, 2.85], "O93": [11.98, 9.39, 6.93], "O94": [5.69, 3.48, 0.15], "O95": [11.3, 1.53, 8.46], "O96": [8.88, 1.99, 3.73], "O97": [5.07, 1.51, 5.2], "O98": [4.82, 5.72, 2.0], "O99": [5.89, 8.75, 10.04], "O100": [9.41, 8.8, 2.23], "O101": [2.19, 4.01, 6.08], "O102": [1.3, 2.78, 10.2], "O103": [5.44, 1.89, 2.43], "O104": [2.25, 9.48, 11.74], "O105": [10.28, 4.25, 9.87], "O106": [7.13, 4.12, 2.59], "O107": [8.41, 5.7, 6.88], "Si108": [9.36, 3.16, 10.89]}}, "gap_in_hse06_ev": 5.15, "gap_in_r2scan_ev": 3.84, "levels": [{"charges": "+1/0", "above_valence_edge_in_hse06_ev": 0.45, "below_conduction_edge_in_hse06_ev": 4.7, "above_valence_edge_in_r2scan_ev": -0.25, "notes_on_hse06": ["Here a carrier lies mainly on the film's atoms beyond the defect's first neighbours at charge +1, in a trap that the film has anyway or that the defect made."]}, {"charges": "0/−1", "above_valence_edge_in_hse06_ev": null, "below_conduction_edge_in_hse06_ev": null, "notes_on_hse06": ["Here there is no value, as a carrier is spread over the cell at charge −1."]}, {"charges": "−1/−2", "above_valence_edge_in_hse06_ev": null, "below_conduction_edge_in_hse06_ev": null, "notes_on_hse06": ["Here there is no value, as a carrier is spread over the cell at charge −1."]}, {"charges": "0/−2", "above_valence_edge_in_hse06_ev": 5.22, "below_conduction_edge_in_hse06_ev": -0.07, "above_valence_edge_in_r2scan_ev": 4.23, "notes_on_hse06": ["Here it lies above the conduction edge, so charge −2 is at best metastable.", "Here a carrier lies mainly on the film's atoms beyond the defect's first neighbours at charge −2, in a trap that the film has anyway or that the defect made."]}], "states_in_hse06": [{"charge": "+1", "unpaired_electrons": 1, "carriers": "some trapped elsewhere in the film", "lowest_of_the_charges_tried_at_fermi_levels": "below 0.45 eV", "formation_energy_in_r2scan_ev": -3.36, "correction_included_in_hse06_ev": 0.24, "bonds_of_the_added_Si": "O at 1.62, O at 1.62, O at 1.63, O at 1.64 Å", "atoms_with_most_spin": [{"atom": "O69", "spin": 0.5, "from_the_added_atom_angstrom": 4.4, "bonds": "Ge at 1.82, Ge at 1.85 Å"}, {"atom": "O42", "spin": 0.46, "from_the_added_atom_angstrom": 3.8, "bonds": "Ge at 1.85, Ge at 1.86 Å"}], "other_minima": [{"uncorrected_energy_over_this_in_hse06_ev": 0.14, "unpaired_electrons": 1}], "unpaired_electrons_tried_in_either_method": [1], "starts": {"HSE06": 3, "r²SCAN": 10}, "largest_force_ev_per_angstrom": 0.047, "relaxed_positions_of_atoms_that_moved_over_0.15_angstrom": {"Ge8": [7.11, 2.07, 9.27], "Ge14": [6.03, 2.6, 6.23], "O42": [8.97, 2.7, 7.2], "O45": [10.18, 0.45, 1.79], "O57": [7.14, 3.68, 5.45], "O58": [8.66, 2.16, 10.03], "O59": [10.54, 2.85, 0.21], "O60": [4.96, 10.95, 11.3], "O69": [7.09, 1.76, 7.45], "O70": [6.44, 0.55, 9.72], "O89": [6.34, 3.61, 9.3]}}, {"charge": "0", "unpaired_electrons": 0, "lowest_of_the_charges_tried_at_fermi_levels": "above 0.45 eV", "formation_energy_in_r2scan_ev": -3.61, "bonds_of_the_added_Si": "O at 1.61, O at 1.63, O at 1.63, O at 1.64 Å", "unpaired_electrons_tried_in_either_method": [0], "starts": {"HSE06": 2, "r²SCAN": 8}, "largest_force_ev_per_angstrom": 0.009, "relaxed_positions_of_atoms_that_moved_over_0.15_angstrom": {"O45": [10.07, 0.36, 1.61], "O58": [8.66, 2.14, 9.97], "O59": [10.53, 2.84, 0.16]}}, {"charge": "−1", "unpaired_electrons": 1, "carriers": "some spread over the cell", "bonds_of_the_added_Si": "O at 1.61, O at 1.63, O at 1.63, O at 1.64 Å", "atoms_with_most_spin": [{"atom": "Ge11", "spin": 0.04, "from_the_added_atom_angstrom": 6.7, "bonds": "O at 1.75, O at 1.76, O at 1.76, O at 1.77 Å"}], "other_minima": [{"uncorrected_energy_over_this_in_hse06_ev": 0.24, "unpaired_electrons": 1, "carriers": "some trapped elsewhere in the film"}], "unpaired_electrons_tried_in_either_method": [1], "starts": {"HSE06": 3, "r²SCAN": 12}, "largest_force_ev_per_angstrom": 0.009, "relaxed_positions_of_atoms_that_moved_over_0.15_angstrom": {"O45": [10.06, 0.33, 1.59], "O58": [8.67, 2.13, 10.0], "O59": [10.53, 2.84, 0.19]}}, {"charge": "−2", "unpaired_electrons": 0, "carriers": "some trapped elsewhere in the film", "formation_energy_in_r2scan_ev": 4.86, "correction_included_in_hse06_ev": 1.18, "bonds_of_the_added_Si": "O at 1.62, O at 1.64, O at 1.64, O at 1.64 Å", "trapped_pairs": [{"what": "a pair of electrons", "mainly_on": [{"atom": "Ge20", "share": 0.43, "from_the_added_atom_angstrom": 3.5, "bonds": "O at 1.84, O at 1.88 Å"}, {"atom": "O73", "share": 0.14, "from_the_added_atom_angstrom": 3.2, "bonds": "Ge at 1.70, Ge at 1.88 Å"}]}], "unpaired_electrons_tried_in_either_method": [0, 2], "starts": {"HSE06": 1, "r²SCAN": 21}, "largest_force_ev_per_angstrom": 0.019, "relaxed_positions_of_atoms_that_moved_over_0.15_angstrom": {"Ge1": [6.41, 6.13, 2.66], "Ge2": [10.31, 6.05, 10.32], "Ge3": [8.92, 4.19, 6.0], "Ge4": [8.6, 0.77, 2.3], "Ge5": [1.28, 6.72, 9.78], "Ge6": [4.2, 7.6, 7.12], "Ge9": [2.27, 1.67, 1.72], "Ge10": [11.6, 3.66, 1.19], "Ge11": [10.26, 9.8, 6.23], "Ge12": [10.8, 9.01, 3.01], "Ge13": [4.84, -0.01, 9.66], "Ge14": [6.16, 2.71, 6.36], "Ge15": [2.97, 2.41, 10.74], "Ge16": [10.29, 1.43, 6.83], "Ge17": [7.66, 9.27, 2.4], "Ge18": [10.4, 2.58, 4.01], "Ge19": [2.46, -0.13, 7.91], "Ge20": [9.47, 6.14, 1.41], "Ge23": [6.27, 7.0, 9.47], "Ge25": [5.87, 9.2, 11.56], "Ge26": [5.37, 4.16, 10.65], "Ge27": [7.03, 3.23, 1.37], "Ge29": [4.74, 2.46, 3.71], "Ge30": [5.71, 8.15, 4.58], "Ge31": [1.51, 9.11, 6.38], "Ge33": [3.45, 6.83, 2.86], "O37": [11.11, 1.6, 5.29], "O39": [6.78, 9.34, 3.95], "O40": [5.39, 8.53, 6.25], "O41": [2.46, 7.5, 1.61], "O42": [9.32, 2.87, 7.08], "O43": [4.86, 8.25, 0.4], "O44": [2.09, 10.74, 6.28], "O45": [10.25, 0.55, 1.75], "O47": [10.02, 4.15, 4.65], "O48": [7.39, 6.68, 8.19], "O50": [7.03, 7.56, 1.89], "O51": [2.75, 6.82, 10.7], "O52": [8.33, 4.02, 0.2], "O53": [6.38, 6.54, 4.38], "O54": [0.18, 5.68, 10.62], "O55": [4.95, 3.78, 7.05], "O56": [0.63, 8.35, 9.67], "O57": [7.26, 3.86, 5.62], "O58": [8.7, 2.06, 9.98], "O59": [10.7, 2.79, -0.04], "O60": [4.86, 10.39, 10.78], "O61": [4.46, 10.88, 7.99], "O62": [7.86, 1.68, 1.03], "O64": [4.15, 8.16, 3.75], "O65": [1.24, 0.28, 1.89], "O67": [4.72, 7.2, 8.7], "O68": [9.07, 8.62, 6.76], "O69": [6.93, 1.64, 7.48], "O70": [6.53, 0.35, 9.77], "O71": [3.22, 1.75, 3.18], "O72": [0.12, 9.41, 2.12], "O73": [11.12, 5.29, 1.11], "O74": [7.02, 10.04, 0.93], "O75": [1.9, 10.92, 9.21], "O76": [2.7, 8.42, 7.45], "O77": [11.55, 2.88, 2.77], "O78": [10.16, 7.02, 8.85], "O79": [5.99, 5.78, 10.67], "O80": [3.62, 4.02, 10.49], "O81": [9.77, 11.4, 6.74], "O82": [4.03, 1.51, 9.68], "O83": [1.76, 5.99, 8.27], "O84": [11.8, 10.93, 11.16], "O85": [1.5, 8.34, 4.84], "O86": [10.56, 9.87, 4.52], "O87": [3.3, 1.56, 0.32], "O88": [3.85, 6.26, 6.07], "O89": [6.32, 3.4, 9.42], "O90": [1.46, 3.14, 1.19], "O91": [9.42, 6.79, 11.59], "O92": [8.35, 10.89, 2.9], "O93": [11.8, 9.39, 6.96], "O94": [5.66, 3.49, 0.3], "O95": [11.37, 1.41, 8.19], "O97": [5.32, 1.7, 5.2], "O98": [4.72, 5.87, 2.16], "O99": [6.79, 8.44, 10.28], "O100": [9.33, 8.61, 2.21], "O101": [2.28, 4.01, 6.22], "O102": [1.31, 2.48, 10.16], "O103": [5.98, 2.29, 2.57], "O105": [9.76, 4.43, 10.0], "O106": [7.24, 4.63, 2.47], "O107": [9.25, 5.81, 6.48], "Si108": [9.26, 3.23, 11.0]}}]}